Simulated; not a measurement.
{"formula": "MoFe3", "space_group": "P4/mmm", "property": "plasma frequency and Fermi velocity", "method": {"name": "r²SCAN", "program": "The DFT code and BoltzTraP2 26.3.1", "known_error": "In our tests on 28 metals, its plasma frequencies missed the measured ones by 13% in the median and were mostly too high, most of all in the magnets Fe and FeSn, at 1.7 and 2.6 times the measured."}, "notes": ["BoltzTraP2 interpolated the bands from 360 irreducible k-points. The sums over the Fermi surface are at 300 K, without spin–orbit coupling. The plasma frequency is Drude's, unscreened. All electrons are taken to have one mean free path λ, which isn't calculated. Correlations that make electrons heavier are left out.", "These are the figures of the magnetic order that is given, and can change much with that order.", "The remaining notes are on the crystal's structure and ground state.", "r²SCAN puts the magnetic metals Cr, Fe and Co too low in energy beside many of their compounds, so one that has been made can seem unstable, most of all where that element is among its competing phases.", "r²SCAN can give a metal moments that are too large, or that the real one lacks, and can choose the wrong order."], "values": {"plasma_frequency_eV": 5.04, "rms_fermi_velocity_1e5_m_per_s": 4.67, "resistivity_times_mean_free_path_1e-16_ohm_m2": 10.1, "lowest_plasma_frequency_eV": 4.89, "highest_plasma_frequency_eV": 5.11, "resistivity_times_mean_free_path_along_best_axis_1e-16_ohm_m2": 9.81, "resistivity_times_mean_free_path_along_worst_axis_1e-16_ohm_m2": 10.7, "spin_polarisation_of_current_percent": 4}, "structure": {"cell": {"a": 2.902, "c": 5.988}, "sites": [["Mo", "1a", 0, 0, 0], ["Fe", "1b", 0, 0, 0.5], ["Fe", "2h", 0.5, 0.5, 0.2661]], "relaxed_in": "r²SCAN", "starting_structure": "a calculated one from the Alexandria database"}, "ground_state": {"method": "r²SCAN", "program": "dft", "energy_above_hull_meV_per_atom": 99, "magnetic_order": "ferromagnetic"}, "notes_on_the_results": {"notes": ["The plasma frequency is 5.11 eV in the ab plane and 4.89 along c, with a root mean square of 5.04.", "The resistivity times λ is 9.81 × 10⁻¹⁶ Ω m² in the ab plane and 10.7 along c, with a harmonic mean of 10.1.", "The mean plasma frequency is 3.64 eV for the majority spin and 3.48 eV for the minority spin, which add in squares. In these sums the two spins have 0.31 and 0.25 states per eV and atom, with root-mean-square velocities of 4.55 and 4.80 × 10⁵ m/s. With one relaxation time, the current's spin polarisation is 4%, in favour of the majority spin."]}, "run_times": {"this_property": ["r²SCAN single point with band energies (4 atoms, 4,096 k-points, bands at 147 k-points, spin-polarised): 30 s on 4 vCPUs (Intel Xeon).", "r²SCAN single point with band energies, 2 runs (4 atoms, 4,096 k-points, spin-polarised): 14 s (bands at 360 k-points) and 29 s (bands at 320 k-points) on 16 vCPUs (Intel Xeon).", "BoltzTraP2, band interpolation and Boltzmann transport, 2 runs (4 atoms, 12 bands): 10 s (360 irreducible k-points) and 12 s (147 irreducible k-points) on 4 vCPUs (AMD EPYC).", "Together these used 15 vCPU-minutes."]}}